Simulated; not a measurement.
{"formula": "KCoF4", "space_group": "Cmcm", "property": "electric field gradients and quadrupole couplings", "method": {"name": "r²SCAN+U (U = 2.3 eV on Co)", "program": "dft", "known_error": "In our tests on 74 crystals, none a known magnet or with a U, 83 quadrupole couplings lay typically 10% from the measured ones, but small ones can be far off, and in four salts with nearly degenerate d orbitals Fe's Mössbauer splittings were mostly 1.6 to 3 times too large."}, "notes": ["The gradients are for atoms at rest. Vzz is the tensor's principal value of largest size. A coupling is the size of eQVzz/h, for the isotope's tabulated quadrupole moment Q (Stone, IAEA, INDC(NDS)-0833, 2021). A site's number counts its element's sites in the structure's order.", "The gradients are those of the magnetic state, whose order, uneven filling of the orbitals or slight distortion can give a site a gradient or an asymmetry that the structure's symmetry forbids. Where it makes a site's atoms differ, the largest is given. An NQR line leaves out the hyperfine field of that order, which would split it.", "The remaining notes are on the crystal's structure and ground state.", "In our tests on five chlorides and bromides, the gap in r²SCAN with a U was up to 1.5 eV too narrow. We have tested no fluoride, whose gap may be several eV too narrow.", "r²SCAN+U can choose the wrong magnetic order, or give one to a crystal that really has none."], "caution": "The crystal's structure or ground state is in some doubt; see the notes after the results.", "values": {"sites": {"K": {"Vzz_1e21_V_per_m2": -1.48, "asymmetry": 0.76, "isotope": "39K", "quadrupole_coupling_size_MHz": 2.16, "highest_NQR_line_MHz": 1.18}, "Co": {"Vzz_1e21_V_per_m2": 14.9, "asymmetry": 0.02, "Vzz_axis": "towards a neighbouring F", "isotope": "59Co", "quadrupole_coupling_size_MHz": 151, "highest_NQR_line_MHz": 32.5}, "F1": {"Vzz_1e21_V_per_m2": 14.1, "asymmetry": 0.27}, "F2": {"Vzz_1e21_V_per_m2": 12.9, "asymmetry": 0.4}, "F3": {"Vzz_1e21_V_per_m2": 7.95, "asymmetry": 0.05}}}, "structure": {"cell": {"a": 3.953, "b": 11.684, "c": 7.676}, "sites": [["K", "4c", 0, 0.2762, 0.25], ["Co", "4a", 0, 0, 0], ["F", "4b", 0, 0.5, 0], ["F", "4c", 0, 0.0378, 0.25], ["F", "8f", 0, 0.153, 0.5484]], "relaxed_in": "r²SCAN+U (U = 2.3 eV on Co)", "starting_structure": "a calculated one, made by putting other elements into a structure from the Materials Project or the Crystallography Open Database and relaxing it with the learned potential PET-OMat"}, "ground_state": {"method": "r²SCAN+U", "program": "dft", "energy_above_hull_meV_per_atom": 9, "magnetic_order": "antiferromagnetic"}, "notes_on_the_results": {"notes": ["Among the atoms of Co, Vzz lies along 2 different directions.", "By Löwdin's projections, Co's d orbitals hold 6.70 electrons, and dxy + dx²−y² − (dxz + dyz)/2 − dz² is +0.74, with z along the axis of Vzz. These counts move charge from anions to cations, so they compare only between sites with like neighbours, and to about 0.03 electron. A positive imbalance makes Vzz more positive, but uneven p orbitals, which aren't counted, often outweigh it.", "The remaining notes are on the crystal's structure and ground state.", "The crystal lies 9 meV per atom above another structure of this formula, one built by analogy with a form of KMnF₄, in space group Pbcm.", "The electrons with a U may settle in several states, and this is the lowest that a search found in this cell."]}, "run_times": {"this_property": ["r²SCAN+U single point with electric field gradients (24 atoms, 120 k-points, spin-polarised): 27 s on 16 vCPUs (Intel Xeon).", "r²SCAN+U single point (24 atoms, 120 k-points, spin-polarised): 79 s on 16 vCPUs (Intel Xeon).", "Together these used 28 vCPU-minutes."]}}